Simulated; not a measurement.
{"formula": "Sc4Ru3Al", "space_group": "P4/mmm", "property": "orbital make-up of the electronic states", "method": {"name": "r²SCAN, with Löwdin's projections of the states", "program": "our DFT code", "known_error": "In our tests on 61 crystals, our DFT code and VASP agreed within 0.05 eV on a centre and 1 point on a share nine times in ten, but another choice of orbitals often changes a share by 10 to 60% of itself, and typically moves a centre by 0.1 eV, or by 0.3 for an early metal's d and 0.7 for a metal's p."}, "notes": ["Our DFT code projects the states on free atoms' orbitals, made orthogonal by Löwdin's method, and our own script averages over energy, so counts and shares are approximate.", "A shell's centre is the mean energy of the middle 80% of its filled states, over all its element's atoms, and its marks are the means around their 10% and 90% points. Its count includes its share of the bonds, so a formally empty shell has one too.", "Energies are from the Fermi level, and states are counted down to −12 eV, or −17 for Sc 3d and Al 3p. A shell may have gaps between its marks, so its centre is a mean and needn't be a level. Weight in a distant band can pull a mark far out, and the centre too.", "Densities of states are of both spins, and are converged to about 5%, except beside narrow peaks and in dips. Those at the Fermi level are averaged over about 0.1 eV, so beside a steep edge they take in its tail.", "The rest of the states lies in shells that aren't named, such as most elements' outer s, or in no orbital, as between the atoms. Most metals' empty p shells aren't projected on, so their neighbours' counts and shares take in part of that weight.", "The d shell of Sc is wide enough to take in part of the neighbours' states, so its weight in the filled states and at the Fermi level can be too high."], "structure": {"cell": {"a": 4.553, "c": 6.565}, "sites": [["Sc", "4i", 0, 0.5, 0.2363], ["Ru", "1a", 0, 0, 0], ["Ru", "1b", 0, 0, 0.5], ["Ru", "1c", 0.5, 0.5, 0], ["Al", "1d", 0.5, 0.5, 0.5]], "relaxed_in": "r²SCAN", "starting_structure": "a calculated one from the Alexandria database"}, "values": {"filled_shells": {"Sc 3d": {"electrons_per_atom": 1.8, "centre_eV": -1.95, "lower_mark_eV": -3.5, "upper_mark_eV": -0.5}, "Ru 4d": {"electrons_per_atom": 7.5, "centre_eV": -1.92, "lower_mark_eV": -3.2, "upper_mark_eV": -0.9}, "Al 3p": {"electrons_per_atom": 2.5, "centre_eV": -2.4, "lower_mark_eV": -4.1, "upper_mark_eV": -0.6}}, "states_at_the_fermi_level_per_eV_per_atom": 0.6, "mean_states_per_eV_per_atom_in_ranges_from_the_fermi_level": {"−1.5 to 0 eV": 0.99, "−0.3 to 0 eV": 0.55, "0 to 0.3 eV": 0.59, "0 to 1.5 eV": 0.41}, "shares_at_the_fermi_level_percent": {"Sc 3d": 40, "Ru 4d": 24, "Al 3p": 11, "the rest": 24}, "states_at_the_fermi_level_per_eV_per_atom_of_its_element": {"Sc 3d": 0.48, "Ru 4d": 0.38, "Al 3p": 0.53}}, "ground_state": {"method": "r²SCAN", "program": "our DFT code", "energy_above_hull_meV_per_atom": 25, "magnetic_order": "none"}, "notes_on_the_results": {"notes": ["Within 1.5 eV of the Fermi level the density of states, per eV and atom and averaged over about 0.1 eV, is highest (1.58) at −1.00 eV. Within 1.5 eV of the Fermi level it is lowest (0.074) at +0.95 eV.", "The remaining notes are on the crystal's structure and ground state.", "Another structure of this formula, one built by analogy with a form of Sc₄Ru₃Sn, in space group R-3m, lies 22 meV per atom below the crystal."]}, "run_times": {"this_property": ["Our DFT code, r²SCAN single point with density of states (8 atoms, 384 k-points, 2,250-point k-mesh for the density of states): 11 s on 16 vCPUs (AMD EPYC)."]}}